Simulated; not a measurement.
{"formula": "Dy3AgGeS7", "space_group": "P6_3", "property": "point defect", "of": {"defect": "Dy on Ag's site"}, "method": {"name": "r²SCAN supercell at one k-point, searched from several starting structures in PBEsol, corrected for its size, and set against HSE06's band edges, with the 4f electrons of Dy held in the core, as many as Dy³⁺ has", "program": "VASP 6.6.1, with our DFT code for the band edges and the permittivity, and pydefect 0.10.1 for the correction", "known_error": "This sort of defect wasn't checked systematically, but donors' levels deeper than 0.1 eV were 0.4 eV from measured ones on average, and anion vacancies' 0.6 eV; any level at which the 4f shell of Dy gains or loses an electron is missing, and so is any charge that needs one; formation energies were 0.5 eV off for Schottky and Frenkel pairs, nearly all in halides, and a like calculation of neutral oxygen vacancies was 0.8 eV off."}, "notes": ["Charges from +2 to 0 were calculated, in a supercell of 48 atoms whose images lie 10.0 Å apart. There, at one mean-value k-point, away from Γ, VASP relaxed eleven defect structures with PBEsol, and then, with r²SCAN, the best at each charge that the defect held. A relaxation stops, often at its first step in the second functional, once it is predicted to gain under 4 meV more in the first or 8 meV in the second, and that gain is counted. One that runs out of steps may have up to 50 meV left. The size correction (after Kumagai and Oba) uses a static permittivity of 15.8 to 16.3 by axis.", "Aligned by the mean electrostatic potential, HSE06's valence-band top lies 0.40 eV below r²SCAN's, and its conduction-band bottom 0.20 eV above r²SCAN's, whose gap is 2.33 eV with the supercell's settings. The 4f electrons of Dy are held in the core, so any band edge, level or trapping that they would bring is left out. Unless it is said below, a deep level stays put while those edges move, so its depth changes by that edge's shift.", "The remaining notes are on the crystal's structure and ground state.", "Dy is calculated as trivalent, with its 4f electrons held in the core, so their moment and levels are left out. Its PAW file is pslibrary's, regenerated with an added f projector that was set by agreement with VASP.", "r²SCAN puts Cu's and Ag's filled d levels too high, so such a compound's gap is typically 0.6 to 1.1 eV too narrow, and can close."], "caution": "Some of these results are doubtful; see the notes after them.", "values": {"host_band_gap_eV": 2.92, "stable_charges": [2, 0], "further_charges_may_be_stable": true, "transition_levels": [{"charges": "+2/0", "above_valence_band_eV": 2.29, "below_conduction_band_eV": 0.63}], "formation_energy_with_fermi_level_at_valence_band_top_eV": {"+2": -1.07, "0": 3.52}, "formation_energy_with_fermi_level_in_mid_gap_eV": 1.86, "growth_for_these_energies": {"favours_the_defect": "most", "chemical_potentials_from_elements_at_0_K_eV": {"Dy": -5.13, "Ag": 0.0}, "in_equilibrium_with": ["the phases into which the crystal would decompose, in its place", "elemental Ag", "solid GeS₂ from the Materials Project", "solid Dy₂S₃ (structure by analogy)", "solid Ag₂GeS₃ from our own calculations"]}, "opposite_growth": {"chemical_potentials_from_elements_at_0_K_eV": {"Dy": -5.96, "Ag": -0.28}, "in_equilibrium_with": ["the phases into which the crystal would decompose, in its place", "solid GeS₂ from the Materials Project", "solid Dy₂S₃ (structure by analogy)", "solid Ag₂GeS₃ from our own calculations", "solid Dy₆S₁₁ (structure by analogy)"], "adds_to_formation_energy_eV": 0.56}}, "structure": {"cell": {"a": 9.981, "c": 5.774}, "sites": [["Ag", "2a", 0, 0, 0], ["Dy", "6c", 0.1332, 0.361, 0.3978], ["Ge", "2b", "1/3", "2/3", 0.813], ["S", "2b", "1/3", "2/3", 0.1919], ["S", "6c", 0.107, 0.275, 0.9366], ["S", "6c", 0.1016, 0.5807, 0.6514]], "relaxed_in": "r²SCAN", "starting_structure": "a guess, made by putting other elements into another crystal's structure, and relaxing or resizing it with learned potentials"}, "ground_state": {"method": "r²SCAN", "program": "our DFT code", "energy_above_hull_meV_per_atom": 10, "magnetic_order_without_4f_moments": "none"}, "notes_on_the_results": {"notes": ["The level (+2/0) takes more than one electron at once (negative U), and there the charge +1 lies 0.47 eV higher by a hydrogen-like estimate.", "At a charge of +2, it has 6 S at 2.64 to 2.71 Å and 2 Ag at 3.00 to 3.16 Å, where Ag had 3 S at 2.42 Å and 2 Ag at 2.89 Å, and lies 1.0 Å off the site, and 2 Ag atoms have moved 0.9 to 1.1 Å off their sites. At a charge of 0, it has 6 S at 2.65 to 2.68 Å and 2 Ag at 3.01 to 3.14 Å, where Ag had 3 S at 2.42 Å and 2 Ag at 2.89 Å, and lies 1.1 Å off the site, and 2 Ag atoms have moved 1.0 to 1.2 Å off their sites.", "These energies put the crystal 10 meV per atom above its competing phases of other formulas, which is within the functional's error, so it is taken as level with them, which narrows the chemical potentials' range or fixes them.", "No run was made at a negative charge, since the search stops where PBEsol shows no level of the defect's own for more electrons, so such a state isn't ruled out.", "With the Fermi level less than 0.53 eV above the valence-band top its energy is below zero, so it would form until it had pushed the Fermi level back.", "Only the nearest neighbours are listed, so longer bonds may be left out. HSE06 often makes so wide a gap too narrow, by a few tenths of an eV or, in the widest, by over 2 eV, so levels may lie further from one edge or both than is given, and one just inside the true gap may be missed. The edges' error also passes into the formation energies of charged states, and of those with a shallow or localised carrier."]}, "run_times": {"this_property": ["Our DFT code, r²SCAN single point (24 atoms, 36 k-points): 14 s on 4 vCPUs (AMD EPYC).", "Our DFT code, HSE06 single point with band energies (24 atoms, 36 k-points, bands at 4 k-points): 11 min on 16 vCPUs (Intel Xeon).", "Our DFT code, r²SCAN single point with band energies (24 atoms, 45 k-points, bands at 4 k-points): 22 s on 4 vCPUs (AMD EPYC).", "Our DFT code, r²SCAN DFPT Γ-point phonons, permittivity and Born charges with their ground state (24 atoms, 45 k-points, 288-point k-mesh for the field's response in a reduced basis): 26 min on 16 vCPUs (Intel Xeon).", "pydefect, finite-size charge corrections, 7 runs: 2 to 3 s each on 4 vCPUs (AMD EPYC), summing to 17 s.", "Its runs, timed or not, include those on the perfect crystal, and any on an element, but not those behind its hull of competing phases."]}}